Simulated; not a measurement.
{"formula": "RuSi", "space_group": "Pm-3m", "property": "dilute substitutional solute", "of": {"solute": "In"}, "method": {"name": "r²SCAN supercell, relaxed in a fixed cell and corrected for its strain", "program": "dft", "known_error": "In pure non-magnetic metals, plain r²SCAN missed 22 measured heats of solution by 0.13 eV on average and up to 0.5, 32 changes of volume by 0.6 Å³ and up to 3.8, with transition metals' the worst, and 18 bindings with a vacancy by 0.07 eV and up to 0.2, and all three heats at saturation were 0.3 to 0.7 eV too high; no compound was checked."}, "notes": ["One atom of In took the place of one of Si or Ru in a supercell of 64 atoms that repeats every 10.1 Å, and the atoms were relaxed in the fixed cell. Each of two unlike sites was calculated.", "The remaining notes are on the crystal's structure and ground state.", "A real form can lie above another if it is made at high pressure or temperature. DFT can also misrank two forms, as r²SCAN puts rutile above anatase, and hcp Co above bcc."], "caution": "Some of these results are doubtful; see the notes after them.", "values": {"replaces": "Si", "heat_of_solution_from_its_element_eV": 0.55, "chemical_potential_of_the_replaced_atom_for_that_heat_from_its_element_eV": -1.3, "heat_of_solution_at_saturation_eV": 0.88, "change_of_volume_Å3_per_solute_atom": 7.7, "strongest_binding_with_a_neighbouring_vacancy_that_is_not_rare_at_that_chemical_potential_eV": null}, "structure": {"cell": {"a": 2.913}, "sites": [["Ru", "1a", 0, 0, 0], ["Si", "1b", 0.5, 0.5, 0.5]], "relaxed_in": "r²SCAN", "starting_structure": "a calculated one from the Materials Project"}, "ground_state": {"method": "r²SCAN", "program": "dft", "energy_above_hull_meV_per_atom": 10, "magnetic_order": "none"}, "notes_on_the_results": {"notes": ["With a lone vacancy of Si, a check fails. It seems to shift the Fermi level of so small a supercell, which can make its energy far too high. So any figure below for the binding energy is only as calculated, and doesn't count as a value.", "Its heat of solution on Si is 0.55 eV, counted from tetragonal In (space group I4/mmm). That is for the growth of the host that favours the solute most, with a chemical potential, counted from the element at 0 K, of −1.30 eV for Si, in equilibrium with elemental Ru. The heat would be 4.91 eV on Ru, in the growth that favours each. So those differences needn't be site preferences. The In prefers the site of Si to that of Ru by 5.14 eV where the host is grown poorest in Si, and the site of Si to that of Ru by 3.58 eV where it is poorest in Ru. At saturation the heat on Si is 0.88 eV, with chemical potentials, counted from the elements at 0 K, of −0.32 eV for In and −1.30 eV for Si, in equilibrium with elemental Ru and solid RuIn₃ from the Materials Project. The higher the heat at saturation, the less dissolves.", "With the In on Si, relaxing moves the nearest atoms: 8 Ru by 0.09 Å outwards; 6 Si by 0.02 Å outwards. The In stays on the site, and as nearest neighbours has 8 Ru at 2.62 Å and 6 Si at 2.93 Å. By the cell's stress and the host's bulk modulus, each atom of In would swell the crystal by 7.7 Å³, or 62% of a mean atom's volume. For the fixed cell's strain, 0.04 eV has been taken off its energy there. For a large misfit, larger cells changed the heats by up to 0.2 eV in our three tests, and may change them by more. This state has no moments, and no run started with one on the solute.", "On Ru the In would change the volume by +10.7 Å³, and has 8 Si at 2.64 Å and 6 Ru at 2.91 Å.", "Its binding energy with a vacancy of Si at 2.91 Å is −0.07 eV, so they repel. There the In, which is on Si, moves 0.12 Å towards the empty site. With other neighbours it is 0.56 eV for Ru at 2.52 Å. Each is counted from the solute and the vacancy in cells of their own, with every cell corrected for its strain. A lone vacancy takes −0.85 eV on Si and 2.07 eV on Ru, in the growth for which the heat of solution is given. A kind that takes over 0.3 eV more than the cheapest is rare, and its binding doesn't count.", "No site between the atoms was calculated. Each cell was relaxed again after the In, or a lone vacancy's neighbour, had been pushed 0.3 Å off its place, so that no symmetry could hold it. That gained no more than 0.02 eV. A lower form may still have been missed. Zero-point motion and the entropy of vibrations are left out.", "The remaining notes are on the crystal's structure and ground state.", "The crystal lies 10 meV per atom above another structure of this formula, one from the Materials Project in space group P2_13."]}, "run_times": {"this_property": ["Choice of a supercell: 3 s on 16 vCPUs (AMD EPYC).", "r²SCAN single point, 3 runs (2 atoms, 6,912 k-points): 5 to 6 s each on 4 vCPUs (AMD EPYC), summing to 16 s.", "r²SCAN single point, 12 runs: from 20 s (64 atoms, 3×3×3 k-mesh, spin-polarised) to 2.2 min (63 atoms, 6×6×6 k-mesh) on 16 vCPUs (AMD EPYC), summing to 11 min.", "r²SCAN relaxation in a fixed cell, 18 runs (3×3×3 k-mesh): from 14 s (64 atoms, 4 steps) to 1.8 min (63 atoms, 6 steps) on 16 vCPUs (AMD EPYC), summing to 15 min.", "Together these used 6.8 vCPU-hours.", "Its runs, timed or not, include those on the perfect crystal, but not any shared ones behind its elements' energies and its competing phases."]}}